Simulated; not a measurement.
{"conductor": "Al3Sc (L12)", "grain_boundary": "asymmetric 35.4° boundary (1 -4 1)/(-11 -4 5) (Σ27)", "guest": "C", "series": ["1.88 guests per nm² at the asymmetric 35.4° boundary (1 -4 1)/(-11 -4 5) (Σ27) of Al3Sc (L12)"], "method_of_the_energies": "Plane-wave PAW DFT in our DFT code, at 0 K, without vibrations or spin–orbit coupling. The periodic cell has 396 atoms, and two boundaries about 16 Å apart, which an inversion makes alike. r²SCAN relaxed its atoms (to 0.015 eV/Å, on a coarser mesh, and without the program's test for saddles) and its third vector. The energies are single points on a mesh of 10 k-points in the whole zone, in a single layer along the normal, with a Gaussian smearing of 0.15 eV extrapolated to none, and with the search for lower electronic states on. Those in PBEsol and RPBE are on r²SCAN's structures, scaled evenly to each method's own bulk volume. The plane waves fade out smoothly around 540 eV in r²SCAN, 510 eV in PBEsol and 510 eV in RPBE. The segregation energy is the mean cost of moving a guest to the boundary from the perfect crystal, so a negative one favours the boundary. In the perfect crystal the guest is taken as an added atom, and has the lowest of 3 forms that r²SCAN relaxed, in holes that a learned potential proposed. That cell is fixed, and has 144 sites and 56 k-points. Any of the host's formula units that are gained or lost count at the bulk's energy. The clean boundary has the same cutoffs and k-points.", "method_of_the_resistance": "Landauer transmission at zero bias between two semi-infinite perfect crystals, from plane-wave PAW DFT in our DFT code, in r²SCAN, PBEsol and LAK (the meta-GGA of Lebeda, Aschebrock and Kümmel), all on one structure. The junction's potential comes from a slab of 574 atoms, with about 15 Å or more of each crystal, k-points that span 38 Å or more, a Gaussian smearing of 0.1 eV and no search for lower electronic states. Each crystal's potential comes from a bulk run of its own. The plane waves fade out smoothly around 540 eV in r²SCAN, 510 eV in PBEsol and 570 eV in LAK. The conductance per area, G, is averaged over the electrons' energies at 300 K, with the atoms at rest, and is summed over 26 inequivalent k-points in r²SCAN, on a fixed mesh of 8×6. With G₁ and G₂ the perfect crystals' ballistic conductances, the specific resistance is 1/G − (1/G₁ + 1/G₂)/2, a formula that takes the arriving electrons' directions to be randomised. 1 fΩ m² is 10⁻¹⁵ Ω m². The junction is one boundary of the periodic cell, cut midway to the next on each side, and not relaxed again. The program's second, refined self-consistent run was left out.", "structure_found_by": "The clean boundary is the lowest that r²SCAN relaxed after a search on learned potentials. Each of its repeats was given 4 guests. 4 independent searches, and one more from their best, made 7,926 trials on the learned NEP89 and PET-MAD-XS, many with annealing, that varied the guests' places and the host's atoms. The learned PET-MAD ranked the best, and another learned potential annealed the lowest again. r²SCAN relaxed 19 candidates, and this is the lowest that ended soundly, as the relaxation's mesh ranked them. No larger repeat was tried, and the search kept the boundary to a layer about 10 Å thick. The host could rebuild, so the added resistance includes any change of the host's own form, and the segregation energy any gain that the clean boundary's search had missed.", "tests": "For three lone O and C atoms at such boundaries in Ru and Cu, finer meshes at the boundary changed the segregation energy by at most 0.025 eV (2.5%). A finer sum over k-points, with 15 Å of each crystal in place of 11, changed the added resistance by at most 3% of itself. Thicker grains weren't tested with a guest. Without one, grains about 1.7 times as thick changed the resistance by 7% in MoSi2, by 4% in Cu and by under 2% in seven other conductors. On 15 ordered grain boundaries in 11 conductors, 25 Å of each crystal in the slab changed the resistance by at most 0.5%. As a second code, SIESTA with TBtrans repeated 21 of our smaller general boundaries and faults in PBEsol, on the same structures and by the same formula. Of those, 9 had guests, and all were drawn at random. Our DFT code's whole resistance differed from SIESTA's by a median 0.9%, and by at most 19%.", "lab_check": "We found no usable measurement of what a known amount of an impurity adds to a boundary's resistance. On elemental metals' clean boundaries this method missed its lab check, as in earlier studies, since real polycrystals resisted up to several times as much. These energies haven't been compared with measurements.", "geometry": {"chosen": "At random, from the boundaries with unlike planes on the two sides that fit a small periodic cell, are turned by over 15° and lie over 10° from a symmetric one, leaving out those near Σ3 to Σ11. It stands for a general boundary, but isn't a draw from a real film's.", "lower grain": {"plane": "(1 -4 1)", "along_x": "[-1 -1 -3]"}, "upper grain": {"plane": "(-11 -4 5)", "along_x": "[-1 -1 -3]"}, "disorientation_deg": 35.4, "that_smallest_equivalent_rotation's_axis_from_the_boundary's_normal_deg": 18, "sigma": 27, "largest_strain_of_either_grain_in_the_plane_percent": 0.0, "r²SCAN_lattice_constants_A": [4.087, 4.087, 4.087]}, "guests_per_nm2": 1.88, "segregation_energy_eV": {"r²SCAN": -1.02, "PBEsol": -0.96, "RPBE": -0.88}, "resistance": {"r²SCAN": {"specific_resistance_fOhm_m2": 1.96, "conductance_per_fOhm_m2": 0.2695, "perfect_crystal's_ballistic_conductance_per_fOhm_m2": {"lower grain": 0.577, "upper grain": 0.565}, "percent_of_channels_reflected": {"lower grain": 53.3, "upper grain": 52.3}, "percent_that_must_reflect_for_want_of_a_channel_at_the_same_wavevector_of_this_cell": {"lower grain": 6.0, "upper grain": 4.0}, "change_in_the_resistance_on_every_other_k_point_percent": 0.2}, "PBEsol": {"specific_resistance_fOhm_m2": 1.92, "conductance_per_fOhm_m2": 0.2728, "perfect_crystal's_ballistic_conductance_per_fOhm_m2": {"lower grain": 0.579, "upper grain": 0.568}, "percent_of_channels_reflected": {"lower grain": 52.9, "upper grain": 51.9}, "percent_that_must_reflect_for_want_of_a_channel_at_the_same_wavevector_of_this_cell": {"lower grain": 6.0, "upper grain": 4.0}, "change_in_the_resistance_on_every_other_k_point_percent": 0.0}, "LAK": {"specific_resistance_fOhm_m2": 1.99, "conductance_per_fOhm_m2": 0.2672, "perfect_crystal's_ballistic_conductance_per_fOhm_m2": {"lower grain": 0.576, "upper grain": 0.563}, "percent_of_channels_reflected": {"lower grain": 53.6, "upper grain": 52.5}, "percent_that_must_reflect_for_want_of_a_channel_at_the_same_wavevector_of_this_cell": {"lower grain": 6.0, "upper grain": 4.0}, "change_in_the_resistance_on_every_other_k_point_percent": -0.3}}, "its_range_across_methods_as_percent_of_their_mean": 3.3, "resistivity_that_one_such_boundary_across_a_line_every_10_nm_would_add_uOhm_cm": {"r²SCAN": 19.6, "PBEsol": 19.2, "LAK": 19.9}, "the_clean_boundary": {"r²SCAN_energy_J_m2": 1.17, "specific_resistance_fOhm_m2": {"r²SCAN": 1.77, "PBEsol": 1.74, "LAK": 1.78}}, "added_resistance": {"fOhm_m2": {"r²SCAN": 0.193, "PBEsol": 0.179, "LAK": 0.204}, "as_percent_of_the_clean": {"r²SCAN": 10.9, "PBEsol": 10.2, "LAK": 11.4}, "agreement": "Every method has the resistance rise.", "fOhm_m2_on_every_other_k_point": {"r²SCAN": 0.196, "PBEsol": 0.18, "LAK": 0.204}}, "the_boundary": {"about": "In r²SCAN, against the perfect crystal with as many atoms. An atom is disturbed if its dozen or so nearest neighbours lie, as a root mean square, over 0.29 Å from their places on either side, where one of the wrong element counts as missing. Those counts, the distances and the holes are of the host's atoms alone. A guest's neighbours reach to 1.25 times its shortest bond to another element, allowing for the atoms' sizes.", "guests": [{"height_over_the_boundary's_plane_A": 0.5, "neighbours_A": [["Al", 1.99], ["Al", 2.05], ["Sc", 2.21], ["Sc", 2.3], ["Sc", 2.31], ["Sc", 2.36]], "Voronoi_volume_A3": 10.9}, {"height_over_the_boundary's_plane_A": 0.9, "neighbours_A": [["Al", 2.12], ["Al", 2.19], ["Al", 2.21], ["Al", 2.25], ["Sc", 2.33], ["Sc", 2.39], ["Sc", 2.68]], "Voronoi_volume_A3": 11.5}, {"height_over_the_boundary's_plane_A": -1.0, "neighbours_A": [["Al", 1.99], ["Al", 2.08], ["Al", 2.1], ["Sc", 2.19], ["Sc", 2.31], ["Sc", 2.44]], "Voronoi_volume_A3": 10.6}, {"height_over_the_boundary's_plane_A": -2.0, "neighbours_A": [["Al", 2.01], ["Al", 2.02], ["Al", 2.04], ["Al", 2.08], ["Sc", 2.23], ["Sc", 2.25]], "Voronoi_volume_A3": 9.5}], "the_guest_in_the_bulk": {"sort": "an added atom", "neighbours_A": [["Al", 2.03], ["Al", 2.03], ["Al", 2.03], ["Al", 2.03], ["Sc", 2.17], ["Sc", 2.17]], "Voronoi_volume_A3": 8.9}, "with_the_guests": {"repeat's_area_A2": 212.6, "excess_volume_A3_per_A2": 0.5, "disturbed_atoms_per_nm2": 33.4, "thickness_of_their_layer_A": 8.1, "change_in_pairs_within_3.49_A_per_nm2": {"Al–Al": -8.5, "Al–Sc": -10.8, "Sc–Sc": 3.8}, "shortest_distances_A": {"Al–Al": {"here": 2.53, "in_the_bulk": 2.89}, "Al–Sc": {"here": 2.74, "in_the_bulk": 2.89}, "Sc–Sc": {"here": 3.1, "in_the_bulk": 4.09}}, "roomiest_hole's_distance_to_its_atoms_A": {"here": 2.42, "in_the_bulk": 2.04}}, "clean": {"repeat's_area_A2": 212.6, "excess_volume_A3_per_A2": 0.44, "disturbed_atoms_per_nm2": 32.5, "thickness_of_their_layer_A": 7.0, "change_in_pairs_within_3.49_A_per_nm2": {"Al–Al": -8.9, "Al–Sc": -9.4, "Sc–Sc": 3.3}, "shortest_distances_A": {"Al–Al": {"here": 2.54, "in_the_bulk": 2.89}, "Al–Sc": {"here": 2.73, "in_the_bulk": 2.89}, "Sc–Sc": {"here": 3.22, "in_the_bulk": 4.09}}, "roomiest_hole's_distance_to_its_atoms_A": {"here": 2.42, "in_the_bulk": 2.04}}}, "structure": {"repeat_in_the_plane_A": [[13.5538, 0.0, 0.0], [-6.1608, 15.6828, 0.0]], "lower_crystal": {"fills_the_heights_below_A": -0.241, "vectors_A": [[2.4643, 5.2276, 0.0], [-11.0895, 5.2276, 0.0], [-3.6965, -1.4521, 0.9632]], "atoms_A": [["Sc", 5.545, -9.003, -0.963], ["Al", 3.08, -9.439, -2.408], ["Al", 3.08, -7.841, 0.0], ["Al", 4.313, -6.825, -2.408]]}, "atoms_between_A": [["Sc", -1.841, 10.457, -0.019], ["Al", -0.609, 13.072, -0.013], ["Al", -3.08, 7.841, 0.0], ["Sc", 6.777, 0.0, 0.0], ["Al", 8.002, 2.611, 0.013], ["Sc", 9.234, 5.226, 0.019], ["Al", 4.337, 12.34, 0.466], ["Al", 3.101, 9.734, 0.47], ["Al", 0.618, 4.498, 0.475], ["Al", -0.615, 1.889, 0.478], ["Al", 5.559, 14.957, 0.479], ["Al", 1.853, 7.091, 0.48], ["Al", 6.77, 6.386, 0.951], ["Al", -4.312, 11.617, 0.954], ["Al", 4.298, 1.157, 0.962], ["Sc", 5.528, 3.771, 0.963], ["Sc", 8.006, 8.995, 0.964], ["Sc", -3.078, 14.235, 0.969], ["Al", 0.633, 10.901, 1.419], ["Al", -0.621, 8.268, 1.434], ["Al", 9.248, 0.45, 1.438], ["Al", 1.865, 13.513, 1.44], ["Al", 10.462, 3.045, 1.452], ["Al", -1.845, 5.673, 1.452], ["Sc", 4.307, 7.545, 1.937], ["Al", 5.553, 10.158, 1.942], ["Sc", 1.82, 2.314, 1.953], ["Sc", 6.784, 12.787, 1.958], ["Al", -5.537, 15.394, 1.966], ["Al", 3.07, 4.92, 1.982], ["Al", -1.833, 12.064, 2.378], ["Al", -3.073, 9.451, 2.39], ["Al", 9.253, 6.825, 2.408], ["Al", -0.612, 14.693, 2.42], ["Al", 6.771, 1.614, 2.424], ["Al", 7.984, 4.206, 2.443], ["Al", 1.859, 8.711, 2.819], ["Al", -0.638, 3.486, 2.883], ["Sc", 11.712, 0.875, 2.888], ["Sc", 3.1, 11.337, 2.891], ["Sc", 0.595, 6.102, 2.896], ["Al", 4.328, 13.954, 2.915], ["Al", 4.319, 2.681, 3.348], ["Al", 5.57, 5.383, 3.347], ["Al", 8.009, 10.597, 3.361], ["Al", 6.779, 7.968, 3.373], ["Al", -4.303, 13.223, 3.391], ["Al", 3.077, 0.139, 3.411], ["Sc", 1.872, 15.131, 3.811], ["Sc", -0.601, 9.873, 3.83], ["Sc", 10.465, 4.664, 3.84], ["Al", 0.661, 12.548, 3.859], ["Al", 9.209, 2.049, 3.871], ["Al", -1.839, 7.252, 3.927], ["Al", 5.524, 11.735, 4.36], ["Al", 1.707, 3.877, 4.375], ["Al", 4.312, 9.096, 4.382], ["Al", 6.776, 14.395, 4.391], ["Al", 3.019, 6.603, 4.395], ["Al", 0.619, 1.282, 4.453], ["Sc", 9.278, 8.424, 4.755], ["Al", -3.071, 11.047, 4.776], ["Sc", -1.823, 13.623, 4.799], ["Al", 5.6, 0.558, 4.837], ["Al", 8.011, 5.822, 4.852], ["Sc", 6.667, 3.233, 4.966], ["Al", 1.93, 10.359, 5.173], ["Al", 11.716, 2.513, 5.266], ["Al", 4.305, 15.595, 5.31], ["Al", 3.096, 13.006, 5.361], ["Al", 4.134, 4.401, 5.375], ["Al", 0.692, 7.694, 5.378], ["Al", -0.704, 5.199, 5.499], ["Al", 6.777, 9.541, 5.718], ["Sc", 8.002, 12.222, 5.744], ["Sc", 5.556, 6.907, 5.823], ["Sc", 3.198, 1.75, 5.849], ["Al", -4.276, 14.847, 5.89], ["C", 0.211, 9.643, 5.918], ["Al", 9.165, 3.613, 6.197], ["Al", -0.61, 11.488, 6.202], ["Al", 8.024, 1.02, 6.263], ["Al", 0.727, 14.123, 6.319], ["Al", 10.314, 6.143, 6.413], ["Al", 5.494, 13.254, 6.71], ["Sc", 4.234, 10.605, 6.857], ["Sc", 1.89, 5.222, 6.875], ["C", -0.092, 6.653, 6.886], ["Al", 3.214, 7.937, 6.92], ["Sc", -1.406, 8.549, 6.987], ["Sc", 12.951, 0.176, 6.992], ["Al", 9.333, 10.127, 7.016], ["Al", -1.676, 15.061, 7.181], ["Al", -0.098, 3.03, 7.201], ["Al", 8.172, 7.617, 7.217], ["Al", -3.014, 12.667, 7.442], ["Al", 7.219, 5.184, 7.506], ["Al", 10.519, 1.833, 7.529], ["Al", 1.296, 9.771, 7.622], ["Al", 4.816, 3.91, 7.782], ["Al", 2.082, 12.389, 7.873], ["Sc", 3.463, 14.906, 8.011], ["Al", 6.796, 10.832, 8.06], ["Al", 2.129, 2.505, 8.283], ["C", 5.729, 14.335, 8.369], ["Al", 1.052, 7.296, 8.499], ["Sc", -1.208, 5.68, 8.503], ["Al", 7.542, 13.405, 8.616], ["Sc", 7.437, 2.647, 8.667], ["Al", 9.909, 4.205, 8.686], ["C", 0.165, 1.503, 8.748], ["Al", -0.385, 11.976, 8.763], ["Al", 5.915, 7.657, 8.787], ["Al", 4.773, 1.306, 8.899], ["Sc", -3.972, 15.447, 8.967], ["Al", -2.566, 10.465, 9.024], ["Al", 3.61, 6.132, 9.142], ["Al", 8.535, 9.16, 9.31], ["Sc", 4.865, 12.542, 9.515], ["Al", 1.156, 4.616, 9.611], ["Al", 12.309, 2.959, 9.628], ["Al", 7.216, 0.034, 9.793], ["Al", 2.536, 10.724, 9.805], ["Al", -1.366, 14.273, 9.945], ["Al", 9.774, 1.52, 9.953], ["Al", -2.539, 7.898, 9.966], ["Sc", 12.317, 0.054, 10.026], ["Sc", 8.535, 6.399, 10.042], ["Sc", -0.089, 9.368, 10.042], ["Al", 6.095, 4.909, 10.128], ["Al", -3.759, 12.727, 10.201], ["Al", 4.968, 9.744, 10.392], ["Sc", 3.614, 3.467, 10.47], ["Al", 7.362, 11.338, 10.563], ["Al", 1.073, 1.909, 10.626], ["Al", 2.437, 8.228, 10.782], ["Sc", 1.157, 13.073, 10.947], ["Al", 3.579, 14.614, 10.99], ["Al", -0.09, 6.747, 11.002], ["Al", 11.01, 5.252, 11.07], ["Al", 8.552, 3.728, 11.172], ["Al", 6.086, 2.232, 11.292], ["Al", -1.326, 11.596, 11.315], ["Al", 3.577, 0.736, 11.441], ["Sc", -3.768, 10.115, 11.581], ["Sc", 4.892, 7.089, 11.624], ["Al", 7.321, 8.59, 11.634], ["Al", -5.048, 14.908, 11.656], ["Al", 2.397, 5.617, 11.912], ["Al", 6.048, 13.456, 11.943], ["Al", 3.613, 11.943, 12.067], ["Sc", -0.081, 4.131, 12.113], ["Al", 11.049, 2.531, 12.13], ["Al", 1.156, 10.45, 12.295], ["Sc", 8.489, 1.111, 12.412], ["Al", -0.101, 15.266, 12.417], ["Al", -1.337, 8.911, 12.464], ["Al", 9.769, 7.411, 12.551], ["Al", 7.31, 5.926, 12.64], ["Sc", -2.563, 13.782, 12.659], ["Al", 4.858, 4.45, 12.818], ["Al", 8.537, 12.299, 12.901], ["Al", 2.377, 2.943, 13.009], ["Sc", 6.07, 10.773, 13.047], ["Al", -0.123, 1.4, 13.09], ["Al", 3.622, 9.274, 13.149], ["Al", 4.853, 15.627, 13.283], ["Sc", 1.143, 7.771, 13.381], ["Al", 2.364, 14.114, 13.459], ["Al", -1.334, 6.268, 13.547], ["Sc", 9.767, 4.744, 13.62], ["Al", -0.076, 12.641, 13.638], ["Al", 7.294, 3.276, 13.779], ["Al", -2.545, 11.137, 13.88], ["Sc", 4.834, 1.768, 13.903], ["Al", 8.523, 9.606, 14.038], ["Al", 2.358, 0.282, 14.082], ["Al", 6.055, 8.109, 14.136], ["Al", 3.62, 6.625, 14.303], ["Sc", 7.312, 14.452, 14.308], ["Al", 4.837, 12.968, 14.458], ["Al", 1.16, 5.121, 14.493], ["Al", -1.32, 3.611, 14.617], ["Sc", 2.388, 11.468, 14.652], ["Al", 9.766, 2.097, 14.753], ["Al", -0.076, 9.962, 14.83], ["Al", 7.287, 0.6, 14.92], ["Sc", -2.555, 8.465, 14.994], ["Al", -1.32, 14.801, 15.069], ["Al", 8.534, 6.95, 15.092], ["Sc", 6.074, 5.453, 15.239], ["Al", -3.776, 13.308, 15.278], ["Al", 3.613, 3.957, 15.414], ["Al", 7.3, 11.79, 15.46], ["Sc", 1.149, 2.456, 15.567], ["Al", 4.832, 10.29, 15.617], ["Al", 12.229, 0.938, 15.71], ["Al", 2.398, 8.794, 15.774], ["Sc", 3.594, 15.122, 15.896], ["Al", -0.087, 7.293, 15.944], ["Al", 1.143, 13.634, 16.071], ["Al", 11.0, 5.793, 16.071]], "upper_crystal": {"fills_the_heights_above_A": 16.151, "vectors_A": [[-13.5538, 0.0, 0.0], [6.1608, -15.6828, 0.0], [-4.9287, -3.001, 0.3211]], "atoms_A": [["Sc", -3.786, -0.548, 15.911], ["Al", -6.25, -2.049, 16.071], ["Al", -6.25, 0.613, 14.947], ["Al", -5.018, -1.565, 13.503]]}}, "run_times": ["search for the boundary's low forms, on the learned potentials NEP89, PET-MAD-XS and PET-MAD, 5 runs: 9,180 to 9,242 s each on 32 vCPUs (AMD EPYC, Intel Xeon).", "anneals by molecular dynamics, and relaxations with a learned potential, and not DFT (396 atoms): 804 s on one shared H100.", "r²SCAN relaxation of a form of the boundary, in our DFT code, 19 runs (396 atoms): 17 to 32 s each on one H100.", "r²SCAN single points of the grains' perfect crystals, in our DFT code (4 atoms): 10 s on one H200.", "r²SCAN relaxation of the clean boundary, in our DFT code (388 atoms): 11 s on one H200.", "relaxations of the guest in the perfect crystal's holes, on the learned potential PET-MAD (145 atoms): 148 s on 32 vCPUs (AMD EPYC).", "r²SCAN relaxation of the guest in the perfect crystal, in our DFT code, 3 runs (145 atoms): 200 to 528 s each on 16 vCPUs (Intel Xeon, Intel Xeon Platinum 8488C).", "r²SCAN single point of the perfect supercell, in our DFT code, 2 runs (144 atoms): 13 to 31 s each on one H200.", "r²SCAN single point of the guest in the perfect crystal, in our DFT code (145 atoms): 60 s on one H100.", "PBEsol relaxation of the bulk, in our DFT code (4 atoms): 6 s on 16 vCPUs (AMD EPYC).", "PBEsol single point of the guest in the perfect crystal, in our DFT code (145 atoms): 36 s on one H100.", "PBEsol single point of the perfect supercell, in our DFT code (144 atoms): 38 s on one H200.", "RPBE relaxation of the bulk, in our DFT code (4 atoms): 6 s on 16 vCPUs (AMD EPYC).", "RPBE single point of the guest in the perfect crystal, in our DFT code (145 atoms): 33 s on one H100.", "RPBE single point of the perfect supercell, in our DFT code (144 atoms): 21 s on one H200.", "r²SCAN single point of the bicrystal with its guests, in our DFT code (396 atoms): 76 s on one H100.", "r²SCAN single points of the grains' perfect crystals, in our DFT code (4 atoms): 15 s on one H100.", "PBEsol single point of the bicrystal with its guests, in our DFT code (396 atoms): 24 s on one H100.", "PBEsol single points of the grains' perfect crystals, in our DFT code (4 atoms): 11 s on one H100.", "RPBE single point of the bicrystal with its guests, in our DFT code (396 atoms): 23 s on one H100.", "RPBE single points of the grains' perfect crystals, in our DFT code (4 atoms): 14 s on one H100.", "r²SCAN single point of the bicrystal, in our DFT code (388 atoms): 67 s on one H100.", "PBEsol single point of the bicrystal, in our DFT code (388 atoms): 35 s on one H100.", "RPBE single point of the bicrystal, in our DFT code (388 atoms): 36 s on one H100.", "r²SCAN transmission in our DFT code, 2 runs (570 to 574 atoms): 910 to 954 s each on one H100.", "PBEsol transmission in our DFT code, 2 runs (570 to 574 atoms): 780 to 851 s each on one H100.", "LAK transmission in our DFT code, 2 runs (570 to 574 atoms): 1,042 to 1,071 s each on one H100.", "r²SCAN relaxation of the boundary with its guests taken out again, in our DFT code (388 atoms): 18 s on one H100."]}